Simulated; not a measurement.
{"property": "migration barrier of a dopant or an impurity", "host": "LaAlO3", "host_structure": "rhombohedral", "guest": "S", "defect": "interstitial S", "charge": -2, "unpaired_electrons": 0, "choice_of_charge": "A rough first look in r²SCAN tried the charges +2, 0 and −2. This one was taken as the lowest of those over part of the gap. It needn't be the stable one at a given Fermi level.", "definition": "The highest point of the lowest path that was found on which the guest can travel without end in at least one direction, counted from the defect's lowest form (a form is a relaxed local minimum), at a fixed charge and spin. As for diffusion in equilibrium, the path needn't pass through that form, though a guest that starts there has to get out of it first. The guest may take a host atom's site while that atom stays beside it (within 3.3 Å for the lowest form, unless the path has a lower one, and about 4.7 Å on the way, or 0.3 Å more in the larger cell). It leaves out the energy to form the defect, and any trapping at others.", "method": "Plane-wave PAW DFT in our DFT code, on the host's r²SCAN lattice, with the supercell fixed and all atoms free. Forms were relaxed from many starts and joined by climbing-image elastic bands, in r²SCAN at 420 eV, in 80 sites with one mean-value k-point. The search then went on from its low forms and hops in 270 sites with the Γ point. In all it took 227 relaxations and 164 bands in r²SCAN. r²SCAN's barrier is from single points on the deciding structures, at 520 eV with one mean-value k-point. HSE06's adds to each of those the change from r²SCAN to HSE06 in the 80-site cell, where both relaxed the forms and the bands. HSE06 had no search of its own. The barrier has no spin polarisation. Single points at 420 eV, with the searches' k-points, then tested the lowest form and the highest saddle against r²SCAN's triplet and, if that lay under 2.5 eV above, against a start with opposite spins. Warnings about magnetism can come from those. A charged cell has a uniform background, and no correction, which would nearly cancel in a barrier. There is no zero-point, thermal, spin–orbit or added dispersion term.", "known_errors": "Against measured barriers of interstitials, r²SCAN missed 13 in covalent semiconductors, mostly silicon, by 0.11 eV on average (at worst 0.75 too low); 5 of H, Li and He in TiO₂, SnO₂ and In₂O₃ by 0.42 eV on average (at worst 1.15 too low); and 10 loosely measured ones, most in nitrides, by 0.43 eV on average (at worst 1.15 too low). HSE06 did about as well. None was of a halogen or in HfO₂, ZrO₂ or Al₂O₃, and a measured barrier can include trapping or be along a harder direction. The search can miss a lower form or path. A second one, with other random starts and twice the effort, moved 3 of 97 barriers by over 0.1 eV. VASP, on the same structures, came within 0.02 eV of 18 r²SCAN barriers of closed-shell defects in hosts with a gap, on average, and 0.11 at worst.", "migration_barrier_eV": {"r2SCAN": 2.24, "HSE06": 2.22}, "r2SCAN_barrier_is_for_travel": "in all three dimensions", "directions": {"about": "These are r²SCAN's as relaxed, and those by extent count from form A. Directions and planes are in the conventional cell, and stand for their equivalents, which together may span more dimensions than one path does. All but the lowest had a lighter search, and so are upper bounds.", "r2SCAN_barriers_by_extent_of_travel_eV": {"in all three dimensions": 2.23}}, "path": {"about": "Structures and energies here are r²SCAN's as relaxed, before the final single points, and energies count from form A. A letter stands for all of a form's copies by symmetry, and a hop may be taken either way. Up to five of the lowest forms are listed, with those on the path. Other atoms than those named may lie well off their sites.", "forms": {"A": {"r2SCAN_energy_eV": 0.0, "is": "S on a site of O, with a displaced O atom 3.0 Å from it. Nearest to the guest are 2 Al at 2.16 to 2.19 Å."}, "B": {"r2SCAN_energy_eV": 0.03, "is": "S on a site of O, with a displaced O atom 2.8 Å from it. Nearest to the guest are 2 Al at 2.19 Å and 1 La at 2.69 Å."}, "C": {"r2SCAN_energy_eV": 0.03, "is": "S on a site of O, with a displaced O atom 3.0 Å from it. Nearest to the guest are 2 Al at 2.16 to 2.19 Å."}, "D": {"r2SCAN_energy_eV": 0.07, "is": "S on a site of O, with a displaced O atom 2.9 Å from it. Nearest to the guest are 2 Al at 2.16 to 2.19 Å."}, "E": {"r2SCAN_energy_eV": 0.08, "is": "S on a site of O, with a displaced O atom 2.8 Å from it. Nearest to the guest are 2 Al at 2.20 Å and 1 La at 2.69 Å."}, "F": {"r2SCAN_energy_eV": 0.08, "is": "S on a site of O, with a displaced O atom 4.0 Å from it. Nearest to the guest are 2 Al at 2.19 to 2.31 Å, 2 O at 2.64 to 2.66 Å and 2 La at 2.73 Å."}, "G": {"r2SCAN_energy_eV": 0.09, "is": "S on a site of O, with a displaced O atom 4.9 Å from it. Nearest to the guest are 2 Al at 2.19 Å and 1 La at 2.69 Å."}, "H": {"r2SCAN_energy_eV": 0.1, "is": "S on a site of O, with a displaced O atom 3.9 Å from it. Nearest to the guest are 2 Al at 2.19 to 2.31 Å, 2 O at 2.65 Å and 1 La at 2.73 Å."}, "I": {"r2SCAN_energy_eV": 0.1, "is": "S on a site of O, with a displaced O atom 4.9 Å from it. Nearest to the guest are 2 Al at 2.20 Å and 1 La at 2.69 Å."}, "J": {"r2SCAN_energy_eV": 0.17, "is": "S on a site of O, with a displaced O atom 2.8 Å from it. Nearest to the guest are 2 Al at 2.20 Å and 1 La at 2.68 Å."}}, "hops": [{"hop": 1, "between": ["C", "A"], "largest_moves": "O by 1.1 Å", "r2SCAN_energies_along_it_eV": [0.03, 0.16, 0.14, 0.11, 0.0]}, {"hop": 2, "between": ["H", "C"], "largest_moves": "O by 2.4 Å and O by 1.3 Å", "r2SCAN_energies_along_it_eV": [0.1, 0.18, 0.54, 0.68, 0.48, 0.29, 0.24, 0.15, 0.03]}, {"hop": 3, "between": ["B", "H"], "largest_moves": "O by 1.9 Å, O by 1.8 Å and O by 1.0 Å", "r2SCAN_energies_along_it_eV": [0.03, 0.12, 0.18, 0.28, 0.32, 0.27, 0.12, 0.1]}, {"hop": 4, "between": ["F", "B"], "largest_moves": "O by 1.8 Å, O by 1.8 Å and O by 1.1 Å", "r2SCAN_energies_along_it_eV": [0.08, 0.18, 0.25, 0.22, 0.14, 0.1, 0.03]}, {"hop": 5, "between": ["F", "J"], "largest_moves": "O by 1.5 Å and O by 1.5 Å", "r2SCAN_energies_along_it_eV": [0.08, 0.12, 0.3, 0.34, 0.3, 0.23, 0.17]}, {"hop": 6, "between": ["G", "J"], "largest_moves": "O by 0.4 Å", "r2SCAN_energies_along_it_eV": [0.09, 0.09, 0.15, 0.18, 0.17]}, {"hop": 7, "between": ["I", "G"], "largest_moves": "O by 0.4 Å, O by 0.4 Å and O by 0.3 Å", "r2SCAN_energies_along_it_eV": [0.1, 0.15, 0.1, 0.1, 0.09]}, {"hop": 8, "between": ["B", "I"], "largest_moves": "S by 2.5 Å, O by 2.5 Å, O by 2.5 Å and O by 1.0 Å", "r2SCAN_energies_along_it_eV": [0.03, 0.15, 0.47, 1.83, 2.23, 1.28, 0.24, 0.12, 0.1], "is_the_highest": true}], "a_sequence_of_hops_that_repeats": [1, 2, 3, 4, 5, 6, 7, 8, 3, 2, 1], "at_the_highest_saddle": "Nearest to the guest are 1 Al at 2.25 Å, 2 O at 2.41 to 2.42 Å, 2 La at 2.46 to 2.48 Å, 2 O at 2.66 to 2.67 Å and 2 Al at 2.68 to 2.69 Å."}, "r2SCAN_as_relaxed_by_sites_in_the_supercell_eV": {"80": 2.3, "270": 2.23, "80, for the larger cell's form and saddle": 2.28}, "structures": {"about": "The cells are the host's r²SCAN ones. The atoms are those within 4.5 Å of the guest, in Å from it, as r²SCAN relaxed them. The saddle needn't lie beside the lowest form.", "space_group": "R-3c (167)", "conventional_cell_ang": [[5.368, 0.0, 0.0], [-2.684, 4.649, 0.0], [0.0, 0.0, 13.11]], "supercell_ang": [[-8.052, -4.649, 13.11], [-8.052, 4.649, -13.11], [0.0, -9.297, -13.11]], "lowest_form": ["S 0.00 0.00 0.00", "Al 1.81 0.65 -0.98", "Al -1.49 -1.05 1.22", "La -1.35 2.34 -0.06", "La -1.31 -0.95 -2.30", "La 1.40 0.66 2.37", "O -1.28 -2.53 -0.02", "O -0.06 -1.72 2.27", "O 1.07 -0.93 -2.48", "O 1.45 2.46 -0.29", "O -1.58 0.50 2.35", "O -2.85 -0.31 0.10", "O 0.16 1.59 -2.41", "La 1.29 -2.61 -0.07", "O 2.80 0.71 0.63", "O 2.71 -1.01 -0.67", "O 0.07 2.75 2.12", "O -2.54 1.22 -2.18", "O 2.67 -1.77 2.05", "O 2.93 1.22 -2.22", "O -2.69 -1.96 2.18", "O 0.06 -3.42 -2.24", "Al 3.90 -0.85 0.92", "Al 1.38 3.73 1.05", "Al -1.35 2.15 3.26", "Al -1.31 2.17 -3.32", "Al -4.00 0.60 -1.10", "Al 1.34 -2.48 3.25", "Al 1.35 -2.51 -3.35", "Al -1.36 -4.05 -1.12", "O -3.88 2.20 -0.07"], "highest_saddle": ["S 0.00 0.00 0.00", "Al -1.08 -1.98 0.03", "O 0.35 -1.74 -1.64", "O -1.67 -0.56 1.66", "La -1.40 1.48 -1.37", "La 1.98 -0.51 1.39", "O 0.40 2.24 1.36", "O 1.97 1.35 -1.19", "Al 1.60 -0.37 -2.12", "Al -1.04 1.16 2.19", "O 0.36 -2.62 1.15", "O -2.49 -1.27 -1.07", "Al 1.64 2.75 0.03", "O 0.32 0.56 -3.23", "O -2.33 2.08 1.09", "O 0.26 0.29 3.31", "O 2.92 -1.24 -1.03", "O 0.19 3.42 -1.09", "O -2.35 -2.89 1.13", "O -1.08 -3.62 -0.93", "O 3.09 2.09 1.15", "La -1.06 -1.93 -3.31", "La -3.80 -0.35 1.15", "La -1.07 -1.93 3.32", "La 1.63 -3.49 -1.06", "O -2.40 0.37 -3.29", "O -3.77 1.18 -1.05", "O 3.11 -2.75 1.23", "O 1.77 -1.97 3.42", "O 1.78 -1.80 -3.55", "Al -3.78 -0.39 -2.17", "O -2.53 0.71 3.50", "Al 1.63 -3.50 2.23", "O -0.98 2.72 3.40", "O 3.07 0.36 -3.22"]}, "warnings_in_any_run_including_those_set_aside": {"cutoff_below_recommended": "The cutoff of 420 eV is below the recommended 500 eV.", "changed_spin": "The magnetic moment of an atom or the cell changed by 0.3 Bohr magnetons between two SCF runs.", "barrier_in_doubt": "The path is highest at an end point, so it has no barrier, to the accuracy of force_tolerance.", "neb_end_point": "The first end point has a residual force of 0.324 eV/Å, so the barrier from this end point is underestimated.", "lost_moment": "An atom or the cell lost its initial magnetic moment."}, "run_times": ["a first look at one charge, with several r²SCAN relaxations side by side, in our DFT code (81 atoms): 340 s on 16 vCPUs (AMD EPYC).", "a stretch of the search, which is many r²SCAN relaxations and elastic bands, in our DFT code, 7 runs (81 to 271 atoms): 1,991 to 8,173 s each on 16 vCPUs (AMD EPYC).", "r²SCAN single point, in our DFT code, 2 runs (81 atoms): 18 to 19 s each on 16 vCPUs (AMD EPYC).", "r²SCAN single point, at the higher cutoff and on the finer mesh, in our DFT code, 5 runs (271 atoms): 82 to 110 s each on 16 vCPUs (AMD EPYC).", "relaxations in r²SCAN and then in HSE06, in our DFT code, 3 runs (81 atoms): 65 to 85 s each on 16 vCPUs (AMD EPYC).", "elastic bands in r²SCAN and then in HSE06, with their ends' relaxations, in our DFT code, 2 runs (81 atoms): 551 to 725 s each on 16 vCPUs (AMD EPYC).", "HSE06 single point, in our DFT code (81 atoms): 47 s on 16 vCPUs (AMD EPYC).", "r²SCAN single points that test a closed shell against spin-polarised states, in our DFT code, 3 runs (81 to 271 atoms): 47 to 205 s each on 16 vCPUs (AMD EPYC)."]}